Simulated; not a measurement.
{"formula": "FrCuPuTe3", "space_group": "Cmcm", "property": "magnetic ground state among collinear orders", "method": {"name": "r²SCAN+rVV10", "program": "dft", "known_error": "On compounds of Ce, Yb and the actinides in our tests, it told rightly whether a magnet has a net moment or is an antiferromagnet in 29 of 41, and gave moments to 30 of 43 that have no magnetic order."}, "notes": ["The moments are spins alone, and a site's is that within a sphere whose radius is about 0.4 of its atom's shortest bond.", "A label such as Te1 counts that element's sites, in the structure's order.", "The values with spin–orbit coupling rest on a further run, with no atom moved and the spins started along c. All the others leave it out. A small change in an actinide's spin doesn't show that the coupling matters little.", "Nearly all the compounds of Fr from which the hull is built are copies of like elements' compounds, so a missing competing phase is likelier than usual.", "A partly filled 5f shell has several states in r²SCAN, and a calculation can end in one that is up to 0.1 eV per atom above the lowest, with another gap and another ranking of the magnetic orders.", "The moments on plutonium are the spins alone, without the orbital moment, which opposes the spin and is usually as large or larger. The real moments on plutonium, and their order, may be quite different, or they may vanish. With five 5f electrons plutonium's real moment is about 1 μB at most, and with six it is zero, so a larger spin here doesn't mean a larger real moment."], "caution": "Some of these results are doubtful; see the notes after them.", "structure": {"cell": {"a": 4.383, "b": 16.986, "c": 11.443}, "sites": [["Fr", "4c", 0, 0.2582, 0.25], ["Cu", "4c", 0, 0.5344, 0.25], ["Pu", "4a", 0, 0, 0], ["Te", "4c", 0, 0.9444, 0.25], ["Te", "8f", 0, 0.3812, 0.5604]], "relaxed_in": "r²SCAN+rVV10", "starting_structure": "a guess, made by putting other elements into another crystal's structure, with its cell estimated from like compounds, by learned potentials and a fit to DFT's volumes"}, "values": {"magnetic_order": "antiferromagnetic", "kind_of_order_is_decided_in_this_method": true, "net_moment_μB_per_formula_unit": 0.0, "site_moments_μB": {"Cu": [0.13, -0.13, 0.0], "Pu": [4.58, -4.58], "Te1": [0.1, -0.1], "Te2": [0.1, -0.1, 0.0]}, "with_spin_orbit": {"sizes_of_spin_moments_μB": {"Pu": 4.35}}, "without_it_on_the_same_k_points": {"sizes_of_spin_moments_μB": {"Pu": 4.58}}, "list_of_orders": [{"order": "the ground state's order (spins opposed in half of the Pu–Pu pairs at 4.39 Å, none at 5.71 Å and 1/4 at 8.77 Å)", "energy_meV_per_magnetic_atom": -2.5}, {"order": "spins opposed in none of the Pu–Pu pairs at 4.39 Å, none at 5.71 Å and all at 8.77 Å", "energy_meV_per_magnetic_atom": -2.0}, {"order": "parallel spins", "energy_meV_per_magnetic_atom": 0}, {"order": "spins opposed in all of the Pu–Pu pairs at 4.39 Å, none at 5.71 Å and half at 8.77 Å", "energy_meV_per_magnetic_atom": 7.3}, {"order": "spins opposed in none of the Pu–Pu pairs at 4.39 Å, all at 5.71 Å and all at 8.77 Å", "energy_meV_per_magnetic_atom": 16.8}]}, "ground_state": {"method": "r²SCAN+rVV10", "program": "dft", "energy_above_hull_meV_per_atom": 0}, "notes_on_the_results": {"notes": ["By their coarse meshes of k-points, the list's energies can be several meV off.", "Spins are opposed in half of the Pu–Pu pairs at 4.38 Å and in none at 5.72 Å. The spins form (110) layers 4.2 Å apart, two up and two down. The pairs that Te bridges at over 140° are Pu–Te–Pu at 5.72 Å (143°), all parallel.", "This is the lowest state found from ten collinear starts. The list's distances and energies, per Pu, are from rougher runs with fewer k-points, on the structure relaxed from parallel spins. With the two compared states relaxed and with the full k-points, this state lies 3.0 meV per Pu below parallel spins. The list leaves out further states, from +7.7 up.", "The ground state's band edges weren't searched for again with spin–orbit coupling, so its gap with that may be too wide.", "In r²SCAN+rVV10, a gap as narrow as this crystal's is often half the real one, or less."]}}